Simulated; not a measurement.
{"formula": "Hf2Ga", "space_group": "P6_3/mmc", "property": "orbital make-up of the electronic states", "method": {"name": "r²SCAN, with Löwdin's projections of the states", "program": "our DFT code", "known_error": "In our tests on 61 crystals, our DFT code and VASP agreed within 0.05 eV on a centre and 1 point on a share nine times in ten, but another choice of orbitals often changes a share by 10 to 60% of itself, and typically moves a centre by 0.1 eV, or by 0.3 for an early metal's d and 0.7 for a metal's p."}, "notes": ["Our DFT code projects the states on free atoms' orbitals, made orthogonal by Löwdin's method, and our own script averages over energy, so counts and shares are approximate.", "A shell's centre is the mean energy of the middle 80% of its filled states, over all its element's atoms, and its marks are the means around their 10% and 90% points. Its count includes its share of the bonds, so a formally empty shell has one too.", "Energies are from the Fermi level, and states are counted down to −17 eV. A shell may have gaps between its marks, so its centre is a mean and needn't be a level. Weight in a distant band can pull a mark far out, and the centre too.", "Densities of states are of both spins, and are converged to about 5%, except beside narrow peaks and in dips. Those at the Fermi level are averaged over about 0.1 eV, so beside a steep edge they take in its tail.", "The rest of the states lies in shells that aren't named, such as most elements' outer s, or in no orbital, as between the atoms. Most metals' empty p shells aren't projected on, so their neighbours' counts and shares take in part of that weight.", "These states are calculated without spin–orbit coupling, which would split Hf 5d."], "structure": {"cell": {"a": 4.788, "c": 5.804}, "sites": [["Hf", "2a", 0, 0, 0], ["Hf", "2c", "1/3", "2/3", 0.25], ["Ga", "2d", "1/3", "2/3", 0.75]], "relaxed_in": "r²SCAN", "starting_structure": "a calculated one from the Alexandria database"}, "values": {"filled_shells": {"Hf 5d": {"electrons_per_atom": 3.1, "centre_eV": -1.73, "lower_mark_eV": -5.1, "upper_mark_eV": -0.3}, "Ga 4s": {"electrons_per_atom": 1.1, "centre_eV": -6.9, "lower_mark_eV": -8.3, "upper_mark_eV": -4.1}, "Ga 4p": {"electrons_per_atom": 2.4, "centre_eV": -2.55, "lower_mark_eV": -5.1, "upper_mark_eV": -0.9}}, "states_at_the_fermi_level_per_eV_per_atom": 0.88, "mean_states_per_eV_per_atom_in_ranges_from_the_fermi_level": {"−1.5 to 0 eV": 0.79, "−0.3 to 0 eV": 0.84, "0 to 0.3 eV": 0.83, "0 to 1.5 eV": 0.57}, "shares_at_the_fermi_level_percent": {"Hf 5d": 85, "Ga 4p": 8, "Ga 4s": 1, "the rest": 6}, "states_at_the_fermi_level_per_eV_per_atom_of_its_element": {"Hf 5d": 1.12, "Ga 4s": 0.028, "Ga 4p": 0.21}}, "ground_state": {"method": "r²SCAN", "program": "our DFT code", "energy_above_hull_meV_per_atom": 99, "magnetic_order": "none"}, "notes_on_the_results": {"notes": ["Within 1.5 eV of the Fermi level the density of states, per eV and atom and averaged over about 0.1 eV, is highest (1.21) at −0.60 eV. It stays above half of that from −0.88 to +0.28 eV. Within 1.5 eV of the Fermi level it is lowest (0.12) at +0.60 eV.", "The remaining notes are on the crystal's structure and ground state.", "The crystal lies 99 meV per atom above another structure of this formula, a measured one (COD 1524524) in space group I4/mcm."]}, "run_times": {"this_property": ["Our DFT code, r²SCAN single point with density of states (6 atoms, 486 k-points, 3,072-point k-mesh for the density of states): 75 s on 4 vCPUs (Intel Xeon)."]}}